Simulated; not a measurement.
{"formula": "La3Pd4Zn4", "space_group": "Immm", "property": "vacancy", "of": {"defect": "Pd vacancy", "site": ["Pd", "4i", 0, 0, 0.2162], "charge": 0}, "method": {"name": "r²SCAN supercell, relaxed in a fixed cell", "program": "dft", "known_error": "In 25 pure metals the vacancy's energy was 0.3 eV from the measured one on average and up to 1.1 eV off; no alloy or metallic compound was checked, and of magnetic compounds only two oxides, whose O vacancies were 0.3 and 0.9 eV too high."}, "notes": ["It is in a supercell of 55 atoms that repeats every 10.3 Å.", "In the compound the chemical potential of Pd is at most its element's, and wherever it is lower, the vacancy costs less by as much.", "An element's sites are numbered in the order in which the structure lists them."], "values": {"formation_energy_with_its_atom_put_in_its_element_eV": 1.79, "the_same_with_no_atom_moved_eV": 1.86, "element_as": "fcc Pd (space group Fm-3m, ferromagnetic in r²SCAN, unlike the real metal; the moments lower that metal by about 10 meV per Pd atom)", "change_of_net_moment_muB": 0.0}, "structure": {"cell": {"a": 4.198, "b": 7.426, "c": 14.443}, "sites": [["La", "2a", 0, 0, 0], ["La", "4j", 0.5, 0, 0.3697], ["Pd", "4h", 0, 0.1981, 0.5], ["Pd", "4i", 0, 0, 0.2162], ["Zn", "8l", 0, 0.3103, 0.3272]], "relaxed_in": "r²SCAN", "starting_structure": "a calculated one from the Materials Project"}, "ground_state": {"method": "r²SCAN", "program": "dft", "energy_above_hull_meV_per_atom": 0, "magnetic_order": "none"}, "notes_on_the_results": {"notes": ["Of the sites that DFT relaxed, the cheapest is Pd2.", "Relaxing moves the nearest atoms: 6 Zn by between 0.14 Å inwards and 0.05 Å outwards; 3 La by 0.03 Å inwards.", "A learned potential (PET-OMat) gave DFT its first guesses, and found no other low minimum by pushing the atoms around this vacancy. Also relaxed: Pd1, 0.15 eV higher (its largest move is La's 0.07 Å)."]}, "run_times": {"this_property": ["The learned potential PET-OMat, relaxations of a supercell with a vacancy (54 atoms, 2 defect positions): 45 s on 16 vCPUs (AMD EPYC).", "r²SCAN relaxation in a fixed cell, 3 runs (18 k-points, 4 steps): from 64 s (54 atoms) to 89 s (55 atoms) on 16 vCPUs (Intel Xeon), summing to 4.0 min.", "r²SCAN single point, 8 runs (54 atoms): from 45 s (18 k-points) to 6.9 min (147 k-points) on 16 vCPUs, summing to 16 min.", "r²SCAN single point, 2 runs (11 atoms): 10 s (90 k-points) and 2.6 min (735 k-points) on 4 vCPUs (AMD EPYC 9R45).", "Together these used 5.8 vCPU-hours.", "Its runs, timed or not, include those on the perfect crystal, but not any shared ones behind its element's energy."]}}